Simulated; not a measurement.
{"formula": "CdInPS", "space_group": "R3m", "property": "lattice thermal conductivity", "of": {"temperature_K": 600}, "method": {"name": "the phonons' Boltzmann equation with three-phonon, four-phonon and isotope scattering, and wave-like tunnelling between branches, on forces from r²SCAN+rVV10", "program": "The DFT code, phono3py 4.13 and FourPhonon 1.3, with our own scripts for the force constants", "known_error": "In our test of r²SCAN near 300 K on 44 crystals that are bonded in three dimensions, it lay typically 13% above single crystals' measured values and 50% above polycrystals', and one in ten was off by a factor of 2."}, "notes": ["The crystal is taken as perfectly ordered, and any mixing of its elements on one kind of site, as in a solid solution, would usually lower the conductivity, and greatly if their masses differ widely.", "The conductivity is a mean over directions, for the perfect lattice as it is at 0 K, whether or not that survives to this temperature.", "The force constants were fitted to the forces in 150 randomly displaced supercells, with Born charges found by perturbation theory with r²SCAN.", "The strongest bonds set the cubic forces' share, which says little of a loosely held atom.", "The carriers' medians are weighted by the heat that each mode carries, and that of the free path needn't be the product of the other two. These medians follow whichever modes still carry the heat, so more scattering can raise them.", "Branches are counted from the lowest at each wavevector.", "The phonons' mesh has 3,249 wavevectors, and a listed mode's share of the heat is that of all its equivalent wavevectors together. The modes nearest Γ also stand for the longer waves that the mesh misses, so their shares, and those of the lowest frequencies, depend on the mesh. The four-phonon rates are sampled at random, so the lifetime and share of a mode that is scattered mostly that way can be far off.", "Tunnelling between branches is in the conductivity, and is left out of the shares of the heat and of the medians. Tunnelling isn't calculated again for any figure in grains, with one isotope or without four-phonon scattering.", "The grains' walls are taken to scatter every phonon.", "Wavevectors q are in the reciprocal axes of the conventional cell.", "The remaining notes are on the crystal's structure and ground state.", "The gap in r²SCAN+rVV10 is typically 20 to 30% too narrow, by our tests."], "values": {"conductivity_W_per_m_K": 6.9, "conductivity_by_axis_W_per_m_K": {"a": 7.0, "b": 7.0, "c": 6.5}, "isotopically_pure_conductivity_W_per_m_K": 6.9, "conductivity_in_100_nm_grains_W_per_m_K": 3.8, "lattice_thermal_diffusivity_mm2_per_s": 4.3, "isochoric_heat_capacity_MJ_per_m3_K": 1.6, "heat_carriers": {"median_free_path_nm": 68, "median_speed_km_per_s": 2.2, "median_lifetime_ps": 30, "percent_of_heat_capacity_that_carries_half_the_heat": 1.2}, "frequency_below_which_heat_is_carried_cm-1": {"50%": 39, "90%": 89}, "percent_of_heat_by_frequency_cm-1": {"0 to 20": 14, "20 to 40": 36, "40 to 60": 21, "60 to 80": 15, "80 to 100": 6, "100 to 120": 3, "120 to 140": 2, "over 140": 4}, "percent_of_heat_by_branch": {"1": 23, "2": 29, "3": 20, "4": 9, "5": 14, "6": 3, "7 to 12": 1}, "modes_that_carry_the_most_heat": [{"branch": 2, "at": "q = (1/19, 0, 0)", "equivalent_wavevectors": 6, "frequency_cm-1": 11, "speed_km_per_s": 2.3, "lifetime_ps": 540, "percent_of_heat": 5.5}, {"branch": 3, "at": "q = (1/19, 0, 0)", "equivalent_wavevectors": 6, "frequency_cm-1": 23, "speed_km_per_s": 4.7, "lifetime_ps": 100, "percent_of_heat": 4.1}, {"branch": 1, "at": "q = (1/19, 0, 0)", "equivalent_wavevectors": 6, "frequency_cm-1": 10, "speed_km_per_s": 2.3, "lifetime_ps": 290, "percent_of_heat": 2.8}, {"branch": 3, "at": "q = (0, 0, 1/3)", "equivalent_wavevectors": 2, "frequency_cm-1": 27, "speed_km_per_s": 4.9, "lifetime_ps": 130, "percent_of_heat": 2.5}, {"branch": 3, "at": "q = (1/19, 0, 1/3)", "equivalent_wavevectors": 6, "frequency_cm-1": 32, "speed_km_per_s": 4.3, "lifetime_ps": 70, "percent_of_heat": 2.3}, {"branch": 3, "at": "q = (0, 1/19, 1/3)", "equivalent_wavevectors": 6, "frequency_cm-1": 33, "speed_km_per_s": 4.4, "lifetime_ps": 48, "percent_of_heat": 1.7}, {"branch": 2, "at": "q = (1/19, 0, 1/3)", "equivalent_wavevectors": 6, "frequency_cm-1": 18, "speed_km_per_s": 2.4, "lifetime_ps": 160, "percent_of_heat": 1.6}, {"branch": 1, "at": "q = (1/19, 0, 1/3)", "equivalent_wavevectors": 6, "frequency_cm-1": 17, "speed_km_per_s": 2.3, "lifetime_ps": 160, "percent_of_heat": 1.5}], "heat_capacity_weighted_anharmonic_linewidth_percent_of_frequency": 1.8, "cubic_forces_at_classical_thermal_displacements_percent_of_harmonic": 28, "four_phonon_percent_of_heat_carrying_phonons_scattering": 38, "tunnelling_percent_of_conductivity": 1}, "structure": {"cell": {"a": 4.146, "c": 20.379}, "sites": [["Cd", "3a", 0, 0, 0], ["In", "3a", 0, 0, 0.4965], ["P", "3a", 0, 0, 0.1241], ["S", "3a", 0, 0, 0.6206]], "relaxed_in": "r²SCAN+rVV10", "starting_structure": "a calculated one, made by putting other elements into a structure from the Materials Project or the Crystallography Open Database and relaxing it with the learned potential PET-OMat"}, "ground_state": {"method": "r²SCAN+rVV10", "program": "dft", "energy_above_hull_meV_per_atom": 12, "magnetic_order": "none"}, "notes_on_the_results": {"notes": ["The conductivity would be 75% higher without four-phonon scattering, and 1% lower in the relaxation-time approximation.", "Our own correction for the longest sound waves, which phono3py's mesh samples poorly, gives 11% of the conductivity.", "A separate calculation of its harmonic spectrum, by frozen waves, found no imaginary mode at its own wavevectors."]}, "run_times": {"this_property": ["Drawing of randomly displaced supercells: 1 s on 4 vCPUs (AMD EPYC).", "r²SCAN+rVV10 single point, 62 runs: from 14 s (24 atoms, 18 k-points) to 35 s (32 atoms, 8 k-points) on 16 vCPUs, summing to 20 min.", "r²SCAN+rVV10 single point, 92 runs: from 17 s (16 atoms, 18 k-points) to 79 s (28 atoms, 8 k-points) on 4 vCPUs, summing to 56 min.", "r²SCAN DFPT permittivity and Born charges with their ground state (4 atoms, 256 k-points, 864-point k-mesh for the field's response in a reduced basis): 1.7 min on 4 vCPUs (AMD EPYC).", "phono3py and FourPhonon, phonon Boltzmann transport with three-phonon scattering and randomly sampled four-phonon processes, after a fit of force constants to given forces (4 atoms, 3,249 three-phonon q-points): 2.0 min on 16 vCPUs (AMD EPYC).", "Together these used 9.7 vCPU-hours."]}}